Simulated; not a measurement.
{"formula": "Ir", "space_group": "R-3m", "property": "relaxed structure and formation energy", "method": {"name": "r²SCAN", "program": "dft", "known_error": "On elements in our tests, it missed measured volumes by 1.5% on average. Its competing phases and elements may have used any of our builds. Put on one zero, their energies agreed within 0.13 meV per atom in nine of ten, but about one magnetic run in fifty ended in another state."}, "notes": ["A learned potential took the relaxation's first steps, and DFT finished it. No distortion of lower symmetry was looked for, except any that an order of spins or orbitals brings, so the crystal may be unstable against one.", "The values with spin–orbit coupling rest on a further run, with no atom moved. All the others leave it out.", "The hull is built from a list of measured and predicted phases of these elements, in the same method. Most of those were relaxed by a learned potential and then loosely by DFT, which in a few left the potential's cell as it was.", "In our tests the cohesive energies of 22 transition metals missed by 0.4 eV per atom on average, and a compound carries its elements' errors in proportion.", "The states at the Fermi level are averaged over about 0.1 eV.", "The formation energy is relative to fcc Ir."], "structure": {"cell": {"a": 2.686, "c": 14.232}, "sites": [["Ir", "6c", 0, 0, 0.0886]], "relaxed_in": "r²SCAN", "before_relaxation": {"source": "a calculated one from the Alexandria database", "space_group": "R-3m", "cell": {"a": 2.708, "c": 14.325}, "sites": [["Ir", "6c", 0, 0, 0.0881]]}}, "values": {"formation_energy_eV_per_atom": 0.181, "energy_above_hull_meV_per_atom": 181, "cohesive_energy_eV_per_atom": 6.94, "band_gap_eV": 0.0, "states_at_fermi_level_per_eV_per_atom": 0.82, "unenhanced_sommerfeld_coefficient_mJ_per_K2_per_mol_of_atoms": 1.94, "density_g_per_cm3": 21.53, "volume_Å3_per_atom": 14.82, "magnetic_order": "none", "formation_energy_with_spin_orbit_eV_per_atom": 0.172, "band_gap_with_spin_orbit_eV": 0.0, "states_at_fermi_level_with_spin_orbit_per_eV_per_atom": 0.83, "dimensions_of_bonding": 3, "is_polar": false, "nearest_neighbours_Å": {"Ir–Ir": 2.52}, "neighbours": {"Ir": "10 Ir (1 at 2.52, 6 at 2.69 and 3 at 2.71 Å)"}}, "measured": ["Measured on Ir (A1, Fm-3m): Sommerfeld coefficient 3.19 mJ/(K²·mol of atoms).", "Measured on Ir (Fm-3m): Sommerfeld coefficient 3.18 mJ/(K²·mol of atoms).", "Measured on Ir (fcc, Fm-3m): Sommerfeld coefficient 3.2 mJ/(K²·mol of atoms).", "Measured on Ir (Fm-3m): band gap 0 eV (a metal, no gap).", "Measured on Ir (fcc, Fm-3m): band gap 0 eV (a metal, no gap).", "Measured on Ir (phase not stated): band gap 0 eV (metallic, no gap).", "Measured on Ir (Fm-3m): cohesive energy 665 kJ/mol (atomisation enthalpy).", "Measured on Ir (Fm-3m): cohesive energy 665 kJ/mol, or 6.89 eV per atom (atomisation enthalpy).", "Measured on Ir (fcc, Fm-3m): density 22.5 g/cm³ (293 K).", "Measured on Ir (Fm-3m): density 22.42 g/cm³ (at STP).", "Measured on Ir (fcc, Fm-3m): density 22.6 g/cm³ (298 K).", "Measured on Ir (Fm-3m): volume 14.15 Å³/atom (diffraction)."], "notes_on_the_results": {"notes": ["Another structure of this formula, a measured one (COD 9008470) in space group Fm-3m, lies 181 meV per atom below the crystal. That structure has a formation energy of 0.000 eV per atom and 14.2 Å³ per atom, and is listed with 1 atom in its primitive cell. On its own mesh of k-points, that structure's gap is zero in r²SCAN.", "No lower state came from starting with parallel spins."]}, "run_times": {"relaxation_and_ground_state": ["The learned potential PET-MAD, first guess at the structure, which DFT may not use (2 atoms): 16 s on 4 vCPUs (Intel Xeon).", "r²SCAN single point, 3 runs (2 atoms): from 4 s (338 k-points, spin-polarised) to 8 s (2,048 k-points, spin-polarised, light settings) on 4 vCPUs (Intel Xeon), summing to 17 s.", "r²SCAN relaxation (2 atoms, 2,916 k-points, 6 steps): 10 s on 4 vCPUs (Intel Xeon).", "r²SCAN relaxation (2 atoms, 8,000 k-points, 5 steps): 9 s on 16 vCPUs (Intel Xeon).", "r²SCAN single point with band energies (2 atoms, 1,728 k-points, bands at 663 k-points): 11 s on 4 vCPUs (Intel Xeon).", "r²SCAN single point with density of states (2 atoms, 5,324 k-points): 21 s on 4 vCPUs (Intel Xeon).", "r²SCAN+SOC single point with density of states (2 atoms, 5,324 k-points): 13 s on 16 vCPUs (AMD EPYC).", "Together these used 11 vCPU-minutes."]}}